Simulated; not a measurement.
{"formula": "FeS2", "space_group": "Pnnm", "property": "surface energy and band edges", "of": {"face": "(0 1 0)", "termination": "S, with Fe at 0.66 Å beneath it as cut"}, "method": {"name": "r²SCAN on a slab, with HSE06 for the band edges that are marked so", "program": "dft", "known_error": "In our tests on ten faces, ionisation energies were on average 0.4 eV off in HSE06 and 0.8 in r²SCAN, and up to 1.1 and 1.7 too low (MgO), and seven faces' affinities 0.3 and 0.4 eV off on average, and up to 0.9 and 1.2; the surface energy is untested."}, "notes": ["The slab has no spin, so any moment that Fe would take up at the face is left out.", "The band edges are the crystal's own, and leave out the face's states in the gap.", "The cut breaks 13.4 Fe–S (2.23 Å) bonds per nm², for the two new faces together.", "The slab is bare and stoichiometric. A learned potential (PET-OMat) chose its cut and starting positions, from which r²SCAN relaxed it, with its middle held. A reconstruction may have been missed.", "The remaining notes are on the crystal's structure and ground state.", "The gap in r²SCAN is typically 20 to 30% too narrow, by our tests."], "caution": "Some of these results are doubtful; see the notes after them.", "values": {"surface_energy_J_per_m2": 1.39, "ionisation_energy_eV": 5.1, "electron_affinity_eV": 3.76, "ionisation_energy_hse06_eV": 5.53, "electron_affinity_hse06_eV": 3.3, "gap_at_face_eV": 0.56, "empty_surface_states_below_conduction_bottom_eV": 0.78, "tensile_surface_stress_averaged_over_directions_N_per_m": 0.7, "outer_atoms_move_out_from_slab_middle_A": {"S": 0.01}}, "structure": {"cell": {"a": 4.431, "b": 5.401, "c": 3.379}, "sites": [["Fe", "2a", 0, 0, 0], ["S", "4g", 0.201, 0.3778, 0]], "relaxed_in": "r²SCAN", "starting_structure": "a measured one from the Crystallography Open Database", "slab": {"atoms": 24, "thickness_A": 21.6, "surface_cell": {"a": 3.38, "b": 4.43, "gamma": 90.0}}}, "ground_state": {"method": "r²SCAN", "program": "dft", "energy_above_hull_meV_per_atom": 0, "magnetic_order": "none"}, "notes_on_the_results": {"notes": ["The band edges in HSE06 rest on its gap for the crystal, of 2.24 eV. If this gap lies between the filled and the empty d levels of Fe, HSE06 may overstate it, since in pyrite it sets such levels over 1 eV farther apart than GW does (Zhang and Jiang, 2021, Front. Chem. 9, 747972)."]}, "run_times": {"this_property": ["The learned potential PET-OMat, first guess at the structure, which DFT may not use (6 atoms): 12 s on 4 vCPUs (AMD EPYC).", "The learned potential PET-OMat, screening and relaxations of candidate slabs, 3 runs (at most 128 atoms): from 23 s (1 face) to 3.1 min (13 faces) on 16 vCPUs (AMD EPYC), summing to 4.1 min.", "r²SCAN relaxation in a fixed cell, 6 runs (cell with vacuum): from 15 s (24 atoms, 35 k-points, 4 steps) to 56 s (24 atoms, 77 k-points, 5 steps) on 16 vCPUs, summing to 2.7 min.", "r²SCAN relaxation in a fixed cell (18 atoms, 20 k-points, cell with vacuum, 5 steps): 24 s on 4 vCPUs (AMD EPYC).", "r²SCAN single point, 4 runs (cell with vacuum): from 14 s (30 atoms, 36 k-points) to 61 s (36 atoms, 160 k-points) on 16 vCPUs (AMD EPYC), summing to 2.3 min.", "r²SCAN single point, 8 runs: from 10 s (6 atoms, 468 k-points) to 2.1 min (24 atoms, 63 k-points, cell with vacuum) on 4 vCPUs (AMD EPYC), summing to 4.3 min.", "r²SCAN single point with band energies, 2 runs (cell with vacuum): 30 s (24 atoms, 63 k-points, bands at 44 k-points) and 48 s (42 atoms, 36 k-points, bands at 28 k-points) on 16 vCPUs (AMD EPYC).", "r²SCAN single point with band energies, 2 runs (6 atoms, bands at 1 k-point): 5 s (108 k-points) and 6 s (250 k-points) on 4 vCPUs (AMD EPYC).", "HSE06 single point with band energies (6 atoms, 250 k-points, bands at 10 k-points): 19 s on 16 vCPUs (AMD EPYC).", "HSE06 single point, 3 runs (cell with vacuum): from 2.0 min (18 atoms, 20 k-points) to 14 min (24 atoms, 24 k-points) on 16 vCPUs (AMD EPYC), summing to 19 min.", "Together these used 8.3 vCPU-hours.", "These runs were for 3 cuts of its faces together."]}}